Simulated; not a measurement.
{"formula": "RbCu3S2", "space_group": "C2/m", "property": "dielectric response", "method": {"name": "r²SCAN perturbation theory, at 0 K", "program": "dft", "known_error": "In our tests against measurements, in r²SCAN, electronic permittivities over 5, in transition metals' compounds, were typically 16% too high (12 crystals), and static ones under 20 in those compounds were 13% off (10, mostly measured at room temperature)."}, "notes": ["In our tests on crystals that have gaps under 1.5 eV and no Pb or Bi, the electronic permittivity was up to 40% off.", "Our six compounds of Cu had electronic permittivities 15 to 38% too high.", "The indices and the reflectance, at normal incidence, hold well below the gap and above the vibrations, and the polarisability is by Clausius and Mossotti's relation. A single permittivity is a mean over directions, and the single index and the reflectance follow from the mean electronic permittivity. The principal indices are listed lowest first, and the birefringence is their spread.", "Tensors have x along a and y in the plane of a and b, and a Born tensor is that of the atom at its site's listed position, with a row for each direction of the field. An element's sites are numbered in the structure's order.", "The listed frequencies are harmonic, at Γ and transverse, with each degenerate set given once. Stability away from Γ wasn't calculated.", "The remaining notes are on the crystal's structure and ground state.", "A real form can lie above another if it is made at high pressure or temperature. DFT can also misrank two forms, as r²SCAN puts rutile above anatase, and hcp Co above bcc.", "r²SCAN puts Cu's and Ag's filled d levels too high, so such a compound's gap is typically 0.6 to 1.1 eV too narrow, and can close."], "caution": "Some of these results are doubtful; see the notes after them.", "structure": {"cell": {"a": 14.586, "b": 3.889, "c": 8.481, "beta": 111.84}, "sites": [["Rb", "4i", 0.1352, 0, 0.0428], ["Cu", "4i", 0.0645, 0, 0.4123], ["Cu", "4i", 0.3098, 0, 0.576], ["Cu", "4i", 0.4077, 0, 0.367], ["S", "4i", 0.1903, 0, 0.6791], ["S", "4i", 0.4749, 0, 0.75]], "relaxed_in": "r²SCAN", "starting_structure": "a calculated one from the Materials Project"}, "values": {"static_permittivity": 13.0, "electronic_permittivity": 7.05, "ionic_permittivity": 5.94, "refractive_index": 2.66, "principal_refractive_indices": [2.28, 2.815, 2.835], "birefringence": 0.555, "reflectance_below_the_gap": 0.205, "electronic_polarisability_Å3_per_formula_unit": 17.8, "static_permittivity_tensor": [[10.8, 0, -0.68], [0, 18.6, 0], [-0.68, 0, 9.63]], "electronic_permittivity_tensor": [[7.93, 0, 0.01], [0, 8.04, 0], [0.01, 0, 5.2]], "born_charges_e": [{"site": "Rb", "mean": 1.43, "tensor": [[1.11, 0, 0.03], [0, 1.11, 0], [0.02, 0, 2.07]]}, {"site": "Cu1", "mean": 0.69, "tensor": [[0.55, 0, 0.37], [0, 1.11, 0], [0.18, 0, 0.42]]}, {"site": "Cu2", "mean": 0.7, "tensor": [[0.86, 0, -0.25], [0, 0.79, 0], [0, 0, 0.45]]}, {"site": "Cu3", "mean": 0.67, "tensor": [[0.71, 0, -0.21], [0, 1.07, 0], [-0.13, 0, 0.23]]}, {"site": "S1", "mean": -1.77, "tensor": [[-1.56, 0, -0.01], [0, -2.28, 0], [-0.11, 0, -1.47]]}, {"site": "S2", "mean": -1.72, "tensor": [[-1.67, 0, 0.07], [0, -1.8, 0], [0.04, 0, -1.69]]}], "infrared_active_frequencies_cm-1": [43, 59, 72, 72, 83, 93, 106, 118, 132, 173, 228, 247, 264, 287, 314], "permittivity_that_each_adds": [2.0, 0.3, 0.23, 0.06, 0.31, 0.03, 0.66, 0.14, 0.01, 1.41, 0.4, 0.03, 0.27, 0.09, 0.01], "other_optical_frequencies_cm-1": [48, 55, 66, 70, 76, 85, 88, 96, 103, 113, 119, 140, 198, 235, 243, 269, 288, 322], "highest_polar_longitudinal_frequency_cm-1": 315}, "ground_state": {"method": "r²SCAN", "program": "dft", "energy_above_hull_meV_per_atom": 39, "magnetic_order": "none"}, "notes_on_the_results": {"notes": ["The k-mesh may be coarse for the vibrations. It wasn't refined further, since a small error in their forces would change the static permittivity by under 4%.", "The least direct gap is only 0.82 eV in r²SCAN, whose gaps are usually too narrow, so the electronic permittivity and the figures that grow with it may be too large. In our tests r²SCAN's ε∞ was 7% above measurement in GaAs, but 29% in Cu₂O, whose band edge has d states.", "Of the 5.94 that the ions add to the mean permittivity, 2.00 comes from the vibration at 43 cm⁻¹ (kinetic energy 80% Cu and 19% S), 1.41 from that at 173 cm⁻¹ (70% S and 28% Cu) and 0.66 from that at 106 cm⁻¹ (72% Rb and 25% Cu). The polar vibrations' mean frequency, weighted by what each adds and taken over inverse squares, is 65 cm⁻¹.", "The lowest optical vibration's kinetic energy is 80% Cu and 19% S, and the highest one's 86% S and 14% Cu.", "The structure's symmetry forbids piezoelectricity.", "The remaining notes are on the crystal's structure and ground state.", "The crystal lies 39 meV per atom above another structure of this formula, one built by analogy with a form of CsCu₃S₂, in space group P-3m1."]}, "run_times": {"this_property": ["r²SCAN DFPT Γ-point phonons, permittivity and Born charges with their ground state (12 atoms, 108 k-points, 525-point k-mesh for the density and further k-points of its own for the field's response): 7.5 min on 16 vCPUs (Intel Xeon)."]}}